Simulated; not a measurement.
{"formula": "Na2Co(SeO4)2·2H2O", "space_group": "P-1", "property": "magnetic ground state among collinear orders", "method": {"name": "r²SCAN+U (U = 2.3 eV on Co)", "program": "dft", "known_error": "On oxides and halides with a U in our tests, it told rightly whether a magnet has a net moment or is an antiferromagnet in 158 of 184, missed measured ordered moments by 0.3 μB on average, and gave an order to 10 of 11 that really have none. Its competing phases and elements may have used one too. Put on one zero, their energies agreed within 0.13 meV per atom in nine of ten, but about one magnetic run in fifty ended in another state."}, "notes": ["The moments are spins alone, and a site's is that within a sphere whose radius is about 0.4 of its atom's shortest bond.", "In our tests on oxides, the gap in r²SCAN with a U missed measured ones by 0.5 eV on average, and was about as often too wide as too narrow."], "caution": "Some of these results are doubtful; see the notes after them.", "structure": {"cell": {"a": 5.526, "b": 5.939, "c": 7.172, "alpha": 108.56, "beta": 98.63, "gamma": 107.51}, "sites": [["Na", "2i", 0.3442, 0.7186, 0.2504], ["Co", "1a", 0, 0, 0], ["H", "2i", 0.0807, 0.1554, 0.7012], ["H", "2i", 0.14, 0.1218, 0.3905], ["Se", "2i", 0.3289, 0.6663, 0.7601], ["O", "2i", 0.0695, 0.9584, 0.2721], ["O", "2i", 0.0787, 0.6626, 0.8647], ["O", "2i", 0.2843, 0.3656, 0.6281], ["O", "2i", 0.3509, 0.8314, 0.6167], ["O", "2i", 0.4023, 0.228, 0.0489]], "relaxed_in": "r²SCAN+U (U = 2.3 eV on Co)", "starting_structure": "a measured one from the Crystallography Open Database"}, "values": {"magnetic_order": "antiferromagnetic", "kind_of_order_is_decided_in_this_method": true, "net_moment_μB_per_formula_unit": 0.0, "site_moments_μB": {"Co": [2.62, -2.62]}, "list_of_orders": [{"order": "the ground state's order (spins opposed in all of the Co–Co pairs at 5.53 Å, none at 5.94 Å and all at 7.17 Å)", "energy_meV_per_magnetic_atom": -1.7}, {"order": "spins opposed in all of the Co–Co pairs at 5.53 Å, all at 5.94 Å and none at 7.17 Å", "energy_meV_per_magnetic_atom": -1.7}, {"order": "spins opposed in all of the Co–Co pairs at 5.53 Å, all at 5.94 Å and all at 7.17 Å", "energy_meV_per_magnetic_atom": -1.7}, {"order": "spins opposed in all of the Co–Co pairs at 5.53 Å, none at 5.94 Å and none at 7.17 Å", "energy_meV_per_magnetic_atom": -1.7}, {"order": "parallel spins", "energy_meV_per_magnetic_atom": 0}]}, "ground_state": {"method": "r²SCAN+U", "program": "dft", "energy_above_hull_meV_per_atom": 0}, "notes_on_the_results": {"notes": ["By their coarse meshes of k-points, the list's energies can be several meV off.", "Spins are opposed in all of the Co–Co pairs at 5.53 Å and in none at 5.94 Å. The spins form alternating (1 0 −1) layers, 4.7 Å apart.", "This is the lowest state found from nine collinear starts. The list's distances and energies, per Co, are from rougher runs with fewer k-points, on the structure relaxed from parallel spins. With the full k-points, and relaxed only where that promised a gain, this state lies 1.7 meV per Co below parallel spins. Relaxing this order promised next to no gain, so its structure is the one to which the parallel start relaxed. The list leaves out further states, from −0.1 up.", "The electrons with a U may settle in several states, and this is the lowest that a search found in this cell."]}}